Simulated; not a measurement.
{"formula": "CuInSeS", "space_group": "Cc", "property": "point defect", "of": {"defect": "Cu vacancy"}, "method": {"name": "r²SCAN supercell at one k-point, searched from several starting structures in PBEsol, corrected for its size, and set against HSE06's band edges", "program": "VASP 6.6.1, with our DFT code for the band edges and the permittivity, and pydefect 0.10.1 for the correction"}, "notes": ["The remaining notes are on the crystal's structure and ground state.", "r²SCAN puts Cu's and Ag's filled d levels too high, so such a compound's gap is typically 0.6 to 1.1 eV too narrow, and can close."], "caution": "Some of these results are doubtful; see the notes after them.", "structure": {"cell": {"a": 8.006, "b": 8.007, "c": 6.958, "beta": 125.06}, "sites": [["Cu", "4a", 0, 0.1088, 0], ["In", "4a", 0.0193, 0.3709, 0.4992], ["Se", "4a", 0.3713, 0.1419, 0.2489], ["S", "4a", 0.401, 0.3873, 0.7497]], "relaxed_in": "r²SCAN", "starting_structure": "a calculated one from the Open Quantum Materials Database"}, "values": {"host_band_gap_eV": 1.0, "stable_charges": [0, -1], "transition_levels": [{"charges": "0/-1", "above_valence_band_eV": 0.05, "below_conduction_band_eV": 0.95, "kind": "shallow acceptor"}], "formation_energy_with_fermi_level_at_valence_band_top_eV": {"0": 0.71, "-1": 0.76}, "formation_energy_with_fermi_level_in_mid_gap_eV": 0.25, "growth_for_these_energies": {"favours_the_defect": "most", "chemical_potentials_from_elements_at_0_K_eV": {"Cu": -0.49}, "in_equilibrium_with": ["elemental Se", "solid CuInSe₂ from the Materials Project", "solid CuIn₅Se₈ (structure by analogy)"]}, "opposite_growth": {"chemical_potentials_from_elements_at_0_K_eV": {"Cu": 0.0}, "in_equilibrium_with": ["elemental Cu"], "adds_to_formation_energy_eV": 0.49}}, "ground_state": {"method": "r²SCAN", "program": "our DFT code", "energy_above_hull_meV_per_atom": 2, "magnetic_order": "none"}, "notes_on_the_results": {"notes": ["Charges from +1 to −1 were calculated, in a supercell of 48 atoms whose images lie 10.6 Å apart. There, at one mean-value k-point, away from Γ, VASP relaxed six defect structures with PBEsol, and then, with r²SCAN, the best at each charge that the defect held. A relaxation stops, often at its first step in the second functional, once it is predicted to gain under 4 meV more in the first or 8 meV in the second, and that gain is counted. One that runs out of steps may have up to 50 meV left. The size correction (after Kumagai and Oba) uses a static permittivity of 11.5 to 12.0 by axis, from our DFT code's perturbation theory with r²SCAN. That functional gives this crystal a direct gap of only 0.25 eV, so the permittivity is a rough one, from a coarse k-mesh that avoids the points of high symmetry.", "Aligned by the mean electrostatic potential, HSE06's valence-band top lies 0.63 eV below r²SCAN's, and its conduction-band bottom 0.11 eV above r²SCAN's, whose gap is 0.26 eV with the supercell's settings. Unless it is said below, a deep level stays put while those edges move, so its depth changes by that edge's shift.", "The level (0/−1) is shallow: no deeper state of its hole was found by a search that began in PBEsol, and a hydrogen-like model with a calculated band mass of 0.51 free-electron masses binds it by roughly 0.05 eV.", "At a charge of −1, its 2 nearest S (at first 2.29 Å away) move by under 0.05 Å on average, and its 2 nearest Se (at first 2.45 Å away) move about 0.1 Å inwards.", "These energies put the crystal 2 meV per atom above its competing phases of other formulas, which is within the functional's error, so it is taken as level with them, which narrows the chemical potentials' range or fixes them.", "With the Fermi level less than 0.25 eV below the conduction-band bottom its energy is below zero, so it would form until it had pushed the Fermi level back."], "on_the_method": {"known_error": "This sort of defect wasn't checked systematically, but donors' levels deeper than 0.1 eV were 0.4 eV from measured ones on average, and anion vacancies' 0.6 eV; formation energies were 0.5 eV off for Schottky and Frenkel pairs, nearly all in halides, and a like calculation of neutral oxygen vacancies was 0.8 eV off."}}, "run_times": {"this_property": ["Our DFT code, r²SCAN single point (8 atoms, 60 k-points): 11 s on 4 vCPUs (AMD EPYC).", "Our DFT code, HSE06 single point with band energies (8 atoms, 75 k-points, bands at 1 k-point): 77 s on 16 vCPUs (AMD EPYC).", "Our DFT code, r²SCAN single point with band energies (8 atoms, 5×5×5 k-mesh, bands at 4 k-points): 16 s on 4 vCPUs (AMD EPYC).", "Our DFT code, r²SCAN DFPT permittivity and Born charges with their ground state (8 atoms, 48 k-points): 2.9 min on 16 vCPUs (AMD EPYC).", "Our DFT code, r²SCAN DFPT Γ-point phonons with their ground state (8 atoms, 48 k-points): 13 min on 16 vCPUs (AMD EPYC).", "pydefect, finite-size charge corrections, 5 runs: 2 s each on 4 vCPUs (AMD EPYC), summing to 10 s.", "Its runs, timed or not, include those on the perfect crystal, and any on an element, but not those behind its hull of competing phases."]}}